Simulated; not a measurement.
{"formula": "MgHfO3", "space_group": "R-3", "property": "refractive index and optical absorption", "method": {"name": "r²SCAN by independent particles, moved to HSE06's gap, without excitons, local fields, phonons or spin–orbit coupling", "program": "dft", "known_error": "In our tests on 54 crystals with direct gaps over 1.2 eV, it missed the refractive index measured below the gap by 3% on average, while Abbe numbers were about a quarter too high, and absorption near the edge was often only half the measured."}, "notes": ["The onsets share the error of HSE06's gap. In our tests on 19 crystals other than halides to which it gave over 6 eV, HSE06 missed the measured gap, mostly an edge of absorption, by 0.65 eV on average, and was usually too narrow.", "Coordinates of k are in the reciprocal axes of the conventional cell.", "The remaining notes are on the crystal's structure and ground state.", "The gap in r²SCAN is typically 20 to 30% too narrow, by our tests."], "caution": "The crystal's structure or ground state is in some doubt; see the notes after the results.", "structure": {"cell": {"a": 5.303, "c": 14.121}, "sites": [["Mg", "6c", 0, 0, 0.145], ["Hf", "6c", 0, 0, 0.3564], ["O", "18f", 0.0057, 0.3028, 0.2513]], "relaxed_in": "r²SCAN", "starting_structure": "a calculated one from the Alexandria database"}, "values": {"refractive_index_at_long_wavelengths": 1.9, "electronic_permittivity": 3.59, "refractive_index_at_589_nm": 1.92, "refractive_index_at_589_nm_by_polarisation": {"across c": 1.95, "along c": 1.86}, "birefringence_at_long_wavelengths": 0.081, "birefringence_at_589_nm": 0.086, "abbe_number": 52, "onset_of_direct_absorption_at_1_per_μm_eV": 6.79, "onset_above_band_gap_eV": 0.03, "onset_of_direct_absorption_at_10_per_μm_eV": 6.96, "direct_absorption_at_589_nm_per_μm": 0, "efficiency_of_an_ideal_solar_cell_0.5_μm_thick_by_direct_absorption_percent": 0.0}, "ground_state": {"method": "r²SCAN", "program": "dft", "energy_above_hull_meV_per_atom": 56, "magnetic_order": "none"}, "notes_on_the_results": {"notes": ["Every transition is moved up by 1.14 eV, which makes the least direct gap 6.78 eV, as in HSE06. The band gap in HSE06 is 6.76 eV, and without phonons nothing is absorbed between the two.", "The transition across r²SCAN's least direct gap, at a point near k = (0.23, 0.31, 0.46), is weak: its Kane energy 2|p|²/m is 0.19 eV, as a mean over polarisations (0.20 across c and 0.17 along c). The first transition at that point whose mean Kane energy is 1 eV or more lies 0.79 eV higher.", "Up to 14 eV, the mean ε₂, smoothed by 0.1 eV, has peaks of 5.6 at 8.0 eV and 5.3 at 12.3 eV.", "The remaining notes are on the crystal's structure and ground state.", "Another structure of this formula, one from Alexandria in space group R3c, lies 24 meV per atom below the crystal."]}, "run_times": {"this_property": ["HSE06 single point with band energies (10 atoms, 4×4×4 k-mesh, bands at 5 k-points): 15 s on 16 vCPUs (AMD EPYC).", "r²SCAN single point with independent-particle optics, 2 runs (10 atoms, 162 k-points): 9 s (1 k-point for the optics, 30 empty bands) and 4.2 min (39 empty bands, k·p interpolation between the k-points) on 4 vCPUs (AMD EPYC).", "Together these used 22 vCPU-minutes."]}}